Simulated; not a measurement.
{"formula": "K3EuV2O8", "space_group": "P2_1/m", "property": "phonon spectrum", "method": {"name": "harmonic phonons by finite displacements in r²SCAN", "program": "The DFT code for the forces and phonopy 4.13 for the interpolation, with our own scripts for the force constants and sums", "known_error": "In our tests of r²SCAN on magnetic insulators, mostly with a U, the highest optical frequency at Γ, without any longitudinal shift, was typically 1% from the measured one and at worst 35% (17 crystals), and the entropy, which lacks the spins' part, up to 22% too low (4)."}, "notes": ["The force constants are from frozen waves at 8 distinct wavevectors, on a superlattice that is at least 11 Å across.", "The LO–TO splitting is from Born charges and ε∞ found by perturbation theory with PBEsol+U, on the crystal as relaxed in PBEsol+U, with a U of 8.8 eV on Eu and 2.4 eV on V, so the longitudinal modes and the highest frequency are less sure than the rest.", "The optical frequencies at Γ are without the shift of the longitudinal modes.", "The sums over the modes are given whether or not the crystal survives to each temperature, and leave out anharmonicity, thermal expansion and the spins' part.", "An instability between the calculated wavevectors could be missed, as could a weak one to a uniform strain.", "The Debye temperature is that of a Debye spectrum with the same mean frequency, and can lie far from the usual one, which rests on the sound waves.", "The dispersion's lines are in the reciprocal axes of the conventional cell, and run from Γ up to the wave that doubles the primitive cell. A point with * is interpolated, which is least sure for the lowest branches, and can make a real mode imaginary. At ζ = 0 the longitudinal modes have their shift for that direction.", "Wavevectors q are in the reciprocal axes of the conventional cell.", "The remaining notes are on the crystal's structure and ground state.", "r²SCAN puts Eu's filled 4f levels too high, which narrows the gap of a compound of divalent Eu or closes it, and its volume can be 5% too small. It also binds trivalent Eu too weakly, by about 0.6 eV for each Eu atom beyond its usual error, in our test against measurement.", "Beside the open 4f shell of trivalent Ce, Eu or Yb, the gap in r²SCAN usually opens at the 4f levels, and was 4 to 8 times too narrow in our tests on five oxides.", "r²SCAN can choose the wrong magnetic order, or give one to a crystal that really has none."], "caution": "The crystal's structure or ground state is in some doubt; see the notes after the results.", "structure": {"cell": {"a": 7.498, "b": 5.94, "c": 9.831, "beta": 90.68}, "sites": [["K", "2e", 0.0027, 0.25, 0.192], ["K", "2e", 0.313, 0.25, 0.9198], ["K", "2e", 0.8638, 0.25, 0.5825], ["Eu", "2e", 0.5082, 0.25, 0.2874], ["V", "2e", 0.312, 0.25, 0.5753], ["V", "2e", 0.7405, 0.25, 0.9097], ["O", "2e", 0.2031, 0.25, 0.4222], ["O", "2e", 0.5296, 0.25, 0.5327], ["O", "2e", 0.6669, 0.25, 0.0747], ["O", "2e", 0.9635, 0.25, 0.9071], ["O", "4f", 0.2607, 0.0138, 0.6684], ["O", "4f", 0.3375, 0.5128, 0.1725]], "relaxed_in": "r²SCAN", "starting_structure": "a calculated one from the Materials Project"}, "values": {"has_imaginary_modes": false, "highest_frequency_cm-1": 938, "optical_frequencies_at_gamma_cm-1": [40, 53, 54, 60, 67, 77, 78, 83, 85, 88, 90, 94, 97, 101, 105, 111, 112, 116, 122, 125, 129, 130, 133, 143, 143, 144, 149, 150, 152, 156, 158, 165, 171, 174, 174, 180, 187, 188, 190, 202, 205, 208, 208, 212, 224, 301, 319, 321, 322, 327, 337, 344, 346, 354, 365, 373, 376, 377, 378, 378, 381, 391, 418, 425, 429, 756, 758, 766, 780, 782, 793, 828, 836, 842, 848, 870, 878, 881, 899, 908, 918], "highest_longitudinal_frequency_at_gamma_cm-1": 938, "frequencies_at_zone_boundary_cm-1": {"q = (1/2, 0, 0)": [26, 29, 42, 46, 64, 65, 67, 70, 72, 74, 88, 92, 92, 94, 97, 98, 109, 110, 113, 119, 119, 121, 134, 134, 134, 139, 142, 142, 146, 151, 152, 156, 156, 160, 161, 165, 168, 172, 180, 186, 188, 191, 203, 207, 209, 210, 224, 227, 302, 317, 320, 322, 336, 341, 341, 346, 347, 360, 367, 370, 370, 384, 384, 385, 390, 415, 424, 426, 756, 759, 767, 780, 782, 791, 835, 842, 848, 865, 877, 879, 885, 901, 928, 934], "q = (0, 0, 1/2)": [26, 32, 37, 47, 56, 62, 71, 80, 81, 82, 85, 87, 89, 89, 92, 102, 106, 108, 115, 121, 121, 122, 125, 130, 131, 131, 132, 135, 139, 142, 145, 145, 150, 161, 166, 167, 168, 176, 179, 186, 189, 198, 207, 208, 208, 209, 236, 245, 304, 319, 322, 327, 332, 339, 343, 343, 353, 365, 365, 375, 379, 380, 380, 382, 388, 420, 424, 434, 757, 757, 771, 780, 781, 820, 834, 843, 848, 871, 872, 878, 900, 907, 917, 917], "q = (1/2, 0, 1/2)": [32, 46, 52, 54, 55, 68, 69, 77, 80, 81, 81, 89, 92, 96, 105, 109, 110, 111, 117, 120, 121, 124, 127, 129, 131, 139, 140, 142, 147, 147, 152, 152, 157, 164, 165, 167, 167, 168, 172, 182, 186, 189, 205, 205, 209, 210, 210, 236, 305, 321, 321, 331, 333, 335, 346, 346, 347, 359, 362, 370, 371, 381, 384, 385, 390, 417, 424, 426, 757, 758, 772, 780, 781, 815, 830, 844, 851, 852, 877, 880, 891, 902, 921, 933], "q = (0, 1/2, 1/2)": [42, 42, 65, 65, 70, 70, 72, 72, 83, 83, 91, 91, 97, 97, 101, 101, 105, 105, 119, 119, 124, 124, 132, 132, 136, 136, 142, 142, 149, 149, 163, 163, 165, 165, 169, 169, 178, 178, 180, 180, 190, 190, 196, 196, 217, 217, 232, 232, 305, 305, 318, 318, 338, 338, 342, 342, 355, 355, 371, 371, 374, 374, 390, 390, 404, 404, 428, 428, 765, 765, 795, 795, 798, 798, 844, 844, 853, 853, 872, 872, 901, 901, 913, 913], "q = (0, 1/2, 0)": [44, 44, 60, 60, 70, 70, 82, 82, 86, 86, 94, 94, 99, 99, 106, 106, 110, 110, 119, 119, 127, 127, 131, 131, 137, 137, 139, 139, 147, 147, 156, 156, 164, 164, 166, 166, 177, 177, 181, 181, 188, 188, 196, 196, 214, 214, 232, 232, 308, 308, 320, 320, 336, 336, 345, 345, 363, 363, 364, 364, 372, 372, 384, 384, 406, 406, 427, 427, 769, 769, 796, 796, 800, 800, 844, 844, 852, 852, 873, 873, 901, 901, 912, 912], "q = (1/2, 1/2, 0)": [61, 61, 69, 69, 73, 73, 87, 87, 89, 89, 93, 93, 108, 108, 110, 110, 115, 115, 120, 120, 131, 131, 134, 134, 142, 142, 142, 142, 149, 149, 151, 151, 154, 154, 163, 163, 176, 176, 179, 179, 186, 186, 191, 191, 212, 212, 234, 234, 309, 309, 324, 324, 339, 339, 347, 347, 360, 360, 363, 363, 372, 372, 385, 385, 396, 396, 416, 416, 768, 768, 792, 792, 803, 803, 846, 846, 855, 855, 875, 875, 897, 897, 913, 913], "q = (1/2, 1/2, 1/2)": [64, 64, 67, 67, 74, 74, 75, 75, 87, 87, 92, 92, 99, 99, 110, 110, 113, 113, 117, 117, 127, 127, 136, 136, 140, 140, 144, 144, 148, 148, 157, 157, 162, 162, 171, 171, 175, 175, 178, 178, 187, 187, 191, 191, 212, 212, 234, 234, 307, 307, 318, 318, 338, 338, 346, 346, 358, 358, 366, 366, 375, 375, 386, 386, 400, 400, 418, 418, 766, 766, 792, 792, 803, 803, 845, 845, 857, 857, 871, 871, 897, 897, 915, 915]}, "dispersion_cm-1": {"(ζ, 0, 0)": {"ζ = 0": [0, 0, 0, 40, 53, 54, 60, 67, 77, 78, 83, 85, 88, 90, 95, 97, 101, 105, 112, 112, 116, 125, 126, 129, 130, 133, 143, 143, 144, 149, 150, 154, 156, 160, 165, 171, 174, 174, 184, 187, 188, 196, 205, 208, 208, 211, 224, 245, 301, 319, 321, 322, 327, 337, 344, 346, 354, 365, 373, 376, 377, 378, 378, 381, 391, 418, 429, 436, 756, 758, 766, 780, 782, 793, 828, 837, 848, 868, 870, 881, 886, 908, 917, 938], "ζ = 1/4*": [22, 27, 32, 45, 48, 61, 62, 69, 73, 83, 86, 91, 92, 95, 95, 96, 99, 104, 113, 113, 121, 125, 126, 130, 133, 135, 142, 143, 148, 149, 153, 155, 158, 158, 165, 167, 168, 174, 183, 187, 188, 191, 205, 206, 209, 211, 226, 237, 301, 318, 320, 321, 332, 338, 342, 346, 352, 363, 370, 372, 373, 379, 382, 384, 391, 417, 427, 431, 756, 758, 766, 780, 782, 792, 830, 840, 848, 868, 873, 879, 887, 903, 923, 937], "ζ = 1/2": [26, 29, 42, 46, 64, 65, 67, 70, 72, 74, 88, 92, 92, 94, 97, 98, 109, 110, 113, 119, 119, 121, 134, 134, 134, 139, 142, 142, 146, 151, 152, 156, 156, 160, 161, 165, 168, 172, 180, 186, 188, 191, 203, 207, 209, 210, 224, 227, 302, 317, 320, 322, 336, 341, 341, 346, 347, 360, 367, 370, 370, 384, 384, 385, 390, 415, 424, 426, 756, 759, 767, 780, 782, 791, 835, 842, 848, 865, 877, 879, 885, 901, 928, 934]}, "(0, ζ, 0)": {"ζ = 0": [0, 0, 0, 40, 53, 54, 64, 67, 78, 83, 85, 85, 88, 90, 97, 97, 101, 105, 111, 113, 116, 122, 125, 129, 133, 133, 143, 143, 144, 149, 150, 152, 158, 165, 171, 174, 174, 178, 180, 187, 188, 190, 202, 205, 208, 212, 224, 248, 302, 321, 322, 326, 327, 337, 346, 346, 354, 365, 373, 377, 377, 378, 378, 381, 391, 418, 425, 429, 756, 763, 766, 782, 793, 828, 836, 842, 848, 870, 878, 881, 895, 899, 908, 918], "ζ = 1/4*": [27, 34, 41, 60, 65, 70, 71, 77, 80, 84, 89, 91, 96, 98, 103, 104, 106, 111, 113, 114, 120, 121, 125, 131, 133, 138, 140, 141, 144, 147, 148, 154, 158, 159, 169, 173, 175, 179, 180, 184, 188, 192, 195, 204, 206, 222, 224, 239, 308, 314, 319, 325, 334, 338, 344, 345, 352, 362, 368, 373, 375, 380, 380, 385, 390, 418, 421, 429, 765, 768, 780, 781, 796, 819, 840, 844, 846, 866, 873, 876, 899, 901, 907, 915], "ζ = 1/2": [44, 44, 60, 60, 70, 70, 82, 82, 86, 86, 94, 94, 99, 99, 106, 106, 110, 110, 119, 119, 127, 127, 131, 131, 137, 137, 139, 139, 147, 147, 156, 156, 164, 164, 166, 166, 177, 177, 181, 181, 188, 188, 196, 196, 214, 214, 232, 232, 308, 308, 320, 320, 336, 336, 345, 345, 363, 363, 364, 364, 372, 372, 384, 384, 406, 406, 427, 427, 769, 769, 796, 796, 800, 800, 844, 844, 852, 852, 873, 873, 901, 901, 912, 912]}, "(0, 0, ζ)": {"ζ = 0": [0, 0, 0, 40, 53, 54, 60, 67, 77, 78, 83, 85, 88, 94, 95, 97, 101, 105, 112, 116, 120, 123, 125, 129, 130, 133, 143, 143, 144, 149, 150, 154, 156, 163, 165, 171, 174, 179, 180, 187, 188, 198, 205, 208, 208, 210, 224, 256, 301, 319, 322, 324, 327, 337, 344, 346, 354, 365, 373, 376, 377, 378, 379, 381, 391, 422, 428, 429, 756, 758, 766, 780, 782, 828, 830, 841, 848, 870, 871, 881, 899, 908, 911, 918], "ζ = 1/4*": [15, 20, 38, 45, 55, 57, 59, 69, 78, 80, 83, 85, 88, 91, 99, 101, 102, 106, 114, 117, 119, 124, 126, 129, 131, 132, 138, 141, 142, 145, 147, 151, 154, 161, 166, 169, 170, 179, 181, 184, 188, 197, 207, 208, 209, 210, 228, 252, 303, 319, 323, 326, 327, 340, 342, 344, 354, 365, 369, 376, 378, 379, 380, 382, 390, 421, 425, 432, 756, 758, 768, 780, 782, 823, 833, 842, 848, 871, 871, 880, 900, 908, 914, 918], "ζ = 1/2": [26, 32, 37, 47, 56, 62, 71, 80, 81, 82, 85, 87, 89, 89, 92, 102, 106, 108, 115, 121, 121, 122, 125, 130, 131, 131, 132, 135, 139, 142, 145, 145, 150, 161, 166, 167, 168, 176, 179, 186, 189, 198, 207, 208, 208, 209, 236, 245, 304, 319, 322, 327, 332, 339, 343, 343, 353, 365, 365, 375, 379, 380, 380, 382, 388, 420, 424, 434, 757, 757, 771, 780, 781, 820, 834, 843, 848, 871, 872, 878, 900, 907, 917, 917]}}, "density_of_states": {"bin_width_cm-1": 50, "percent_of_modes": [2, 14, 19, 16, 6, 0, 10, 10, 4, 0, 0, 0, 0, 0, 0, 6, 4, 5, 4]}, "mean_frequency_cm-1": 322, "mean_frequency_by_element_cm-1": {"K": 124, "Eu": 124, "V": 425, "O": 396}, "debye_temperature_of_the_mean_frequency_K": 619, "widest_gap_cm-1": 319, "branch_groups": [{"branches": 48, "range_cm-1": [0, 258], "kinetic_energy_percent": {"O": 39, "K": 37, "Eu": 12, "V": 11}}, {"branches": 20, "range_cm-1": [301, 437], "kinetic_energy_percent": {"O": 86, "V": 13}}, {"branches": 16, "range_cm-1": [756, 938], "kinetic_energy_percent": {"O": 75, "V": 25}}], "zero_point_energy_meV_per_atom": 60.0, "vibrational_free_energy_meV_per_atom": {"50 K": 60, "100 K": 57, "200 K": 42, "298 K": 20, "600 K": -87, "1000 K": -284}, "vibrational_entropy_J_per_K_mol_atoms": {"50 K": 2.8, "100 K": 8.6, "200 K": 18.5, "298 K": 25.9, "600 K": 41.0, "1000 K": 53.1}, "isochoric_heat_capacity_J_per_K_mol_atoms": {"50 K": 5.5, "100 K": 11.4, "200 K": 17.0, "298 K": 19.7, "600 K": 23.1, "1000 K": 24.2}, "isochoric_specific_heat_at_298_K_J_per_g_K": 0.554, "mean_on_site_force_constant_N_per_m": {"K": 40, "Eu": 187, "V": 820, "O": 221}, "rms_displacement_along_one_axis_at_298_K_Å": {"K": 0.139, "Eu": 0.091, "V": 0.085, "O": 0.139}, "rms_displacement_along_one_axis_at_0_K_Å": {"K": 0.063, "Eu": 0.035, "V": 0.04, "O": 0.07}, "rms_displacement_by_axis_at_298_K_Å": {"K": {"a": 0.115, "b": 0.165, "c": 0.134}, "Eu": {"a": 0.097, "b": 0.09, "c": 0.084}, "V": {"a": 0.086, "b": 0.089, "c": 0.08}, "O": {"a": 0.139, "b": 0.149, "c": 0.127}}}, "ground_state": {"method": "r²SCAN", "program": "dft", "energy_above_hull_meV_per_atom": 0, "magnetic_order": "ferromagnetic", "kind_of_order_is_decided_in_this_method": false}, "notes_on_the_results": {"notes": ["The zone's boundary is listed only where a wave doubles the cell. The softest mode there has 45% of its kinetic energy on O, 32% on Eu, 12% on V and 11% on K, and moves the atoms mostly along b. O moves furthest.", "The forces are those of its calculated ferromagnetic order at 0 K.", "The remaining notes are on the crystal's structure and ground state.", "Learned potentials relaxed some other structures of this formula and put them higher, and DFT didn't calculate them, so one may still be lower.", "Its Eu has a moment of about 6 μB, which marks it as trivalent, or nearly so. The real trivalent ion has no moment in its ground state, since its orbital moment, which is left out here, cancels its spin. r²SCAN also puts its one empty majority-spin 4f level at or just above the Fermi level, which closes any real gap or makes it far too narrow.", "The magnetic order is undecided, since the lowest states are too close to rank with confidence.", "The gap depends on the order: in r²SCAN and on the same k-points, another state, with opposed spins and no net moment, has a gap that is 0.09 eV wider."]}, "run_times": {"this_property": ["r²SCAN single point, 215 runs (spin-polarised): from 56 s (28 atoms, 144 k-points) to 14 min (56 atoms, 72 k-points) on 16 vCPUs, summing to 17 h.", "PBEsol+U single point, 3 runs (28 atoms, spin-polarised): from 18 s (24 k-points) to 2.6 min (90 k-points) on 4 vCPUs (Intel Xeon), summing to 3.5 min.", "PBEsol+U search for the lowest filling of the orbitals (28 atoms, 8 k-points, spin-polarised, light settings): 4.2 min on 4 vCPUs (Intel Xeon 6975P-C).", "PBEsol+U relaxation (28 atoms, 24 k-points, spin-polarised, 6 steps): 2.0 min on 4 vCPUs (Intel Xeon 6975P-C).", "PBEsol+U single point with band energies (28 atoms, 90 k-points, bands at 74 k-points, spin-polarised): 27 s on 16 vCPUs (AMD EPYC).", "PBEsol+U single point with band energies (28 atoms, 90 k-points, bands at 40 k-points, spin-polarised): 3.0 min on 4 vCPUs (Intel Xeon Platinum 8124M).", "PBEsol+U DFPT permittivity and Born charges with their ground state (28 atoms, 36 k-points, 144-point k-mesh for the field's response in a reduced basis, spin-polarised): 14 min on 16 vCPUs (Intel Xeon).", "phonopy, phonon spectrum and thermal properties from given force constants (28 atoms): 25 s on 4 vCPUs (Intel Xeon).", "phonopy, phonon density of states from given force constants (28 atoms): 8 s on 4 vCPUs (Intel Xeon).", "phonopy, phonon dispersion from given force constants (28 atoms): 4 s on 4 vCPUs (Intel Xeon).", "Together these used 284 vCPU-hours."]}}